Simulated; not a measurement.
{"formula": "SiO2", "space_group": "Imma", "property": "Bader charges", "method": {"name": "r²SCAN, with Bader's analysis of the density", "program": "our DFT code", "known_error": "In our tests on over 100 crystals, our DFT code's and VASP's mean charges of an element differed by 0.01 e in the median, and by about 0.3 e at most, in perchlorates, where our DFT code's match a calculation with all the electrons."}, "notes": ["A Bader charge is not an oxidation state: in a salt it's usually smaller, and in an alloy it also counts how the atoms share the space.", "Our own script averages the atoms' charges, and gives any maximum of the density on a bond between two like atoms of a non-metal or metalloid to those atoms.", "The remaining notes are on the crystal's structure and ground state.", "The gap in r²SCAN is typically 20 to 30% too narrow, by our tests."], "caution": "The crystal's structure or ground state is in some doubt; see the notes after the results.", "structure": {"cell": {"a": 5.249, "b": 13.999, "c": 25.947}, "sites": [["Si", "4e", 0, 0.25, 0.0257], ["Si", "4e", 0, 0.25, 0.5446], ["Si", "8h", 0, 0.0398, 0.0588], ["Si", "8h", 0, 0.0537, 0.6062], ["Si", "8h", 0, 0.1399, 0.716], ["O", "4a", 0, 0, 0], ["O", "4e", 0, 0.25, 0.6963], ["O", "8g", 0.25, 0.6198, 0.25], ["O", "8h", 0, 0.0678, 0.6677], ["O", "8h", 0, 0.155, 0.0605], ["O", "8h", 0, 0.1573, 0.5803], ["O", "8i", 0.2497, 0.25, 0.9903], ["O", "16j", 0.25, 0.0037, 0.0886]], "relaxed_in": "r²SCAN", "starting_structure": "a calculated one from the Materials Project"}, "values": {"mean_charges_e": {"Si": 3.38, "O": -1.69}, "mean_basin_volumes_Å3": {"Si": 2.7, "O": 18.5}}, "ground_state": {"method": "r²SCAN", "program": "our DFT code", "energy_above_hull_meV_per_atom": 25, "magnetic_order": "none"}, "notes_on_the_results": {"notes": ["The basins leave out 33% of the cell, where the density is under 0.001 electrons per bohr³.", "The remaining notes are on the crystal's structure and ground state.", "The crystal lies 25 meV per atom above another structure of this formula, a measured one (COD 9005017) in space group P3_221."]}, "run_times": {"this_property": ["Our DFT code, r²SCAN single point with Bader charges (48 atoms, 40 k-points): 30 s on 16 vCPUs (AMD EPYC)."]}}